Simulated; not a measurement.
{"fragment": "CHCHCCHCCH", "formula": "C6H4", "face": "Rh(100)", "about": "Part of a network of reactions for the thermal atomic layer deposition of Rh on itself. The slab was cut from the crystal at rev-vdW-DF2's lattice (a = 3.811 Å), and is 7.6 Å thick, with its lowest 60% of atoms held. In rev-vdW-DF2 its surface energy is 14% above that of the lowest face that was tried, (111). In rev-vdW-DF2's tests of this slab with Cl, CO and an adatom, a finer k-mesh than the energies' moved an energy of adsorption by up to 0.01 eV (0.6%), a wider cell (where the site was the same) by 0.007 eV (0.4%), and more held layers by 0.02 eV (1.1%), where the percentages are of those energies' mean size.", "method": "Plane-wave PAW DFT. rev-vdW-DF2 made the structures and vibrations, from starts that learned potentials proposed, and r²SCAN+rVV10, optB88-vdW and RPBE are single points on those structures. optB88-vdW is close kin to rev-vdW-DF2, so their agreement shows little, and RPBE has no dispersion, so it binds large fragments too weakly. A star marks what is adsorbed. Each fragment is alone in its cell on a clean face, where a film that grows is crowded and rough. Energies are electronic, with no zero-point energy unless they say so. The slab is Rh80, with its lowest 48 atoms held, in a cell of 1.16 nm² by 22.5 Å, with a dipole correction. Its k-mesh is 2×2 shifted for structures and 3×3 for energies, which are extrapolated from a Gaussian smearing of 0.2 eV. Each energy had a search for lower electronic states. rev-vdW-DF2's also tested for a magnet, and the other methods have spin only where it found one. Free molecules and solids were relaxed in rev-vdW-DF2 too, in cells and meshes of their own, and each method has one cutoff for them and the slab. Atoms count as bonded within 1.22 times the sum of their covalent radii plus 0.1 Å, and hollows of different stacking aren't told apart. Wavenumbers are with the slab held still, so by the reduced mass the stretch of a bond to one of its atoms is too low, by up to about half where that atom is much the lighter.", "search": "The learned potential PET-MAD relaxed 112 starts, which were made by docking it at random sites. It then tried 96 changes to the lowest. Another learned potential relaxed 144 more starts. DFT relaxed 3 of the proposed structures.", "known_errors": ["Against 9 binding energies of H, O and small molecules on Ru, Rh and Ir, derived from measurements, the mean absolute error was 0.33 eV (29% of the mean size) in rev-vdW-DF2, 0.49 (43%) in r²SCAN+rVV10, 0.33 (29%) in optB88-vdW and 0.29 (25%) in RPBE. In rev-vdW-DF2, all of them were too strong. RPBE's error is mostly that of NH₃ and two alkanes, which it binds too weakly or not at all. In rev-vdW-DF2, 7 differences between them of over 0.2 eV (0.61 on average) were 25% off, and 100% had the right sign. So rev-vdW-DF2 missed our pass mark (0.2 eV and 25%, with differences under 50% off and 85% right in sign). Trends between faces are barely tested. No measured case had a halogen, a precursor or a large ligand, or was on Mo or a compound.", "A random 75 early fragments were searched again, about three times as hard and from another seed. In rev-vdW-DF2 that found a state over 0.1 eV lower (3% of a mean formation energy) in 6 of them, by at most 0.8 eV. The larger ones among them had had about 50 to 65 starts on PET-MAD, where later ones have 112."], "first_starts_that_became_something_else_on_PET-MAD": {"CHCCHCCHC* + H*": 5, "cyclo[CCH(CCH)CHCH]*": 5, "CHCHCCHCC* + H*": 3, "cyclo[C(CHCH)CHCCH]*": 2, "others": 7}, "formation_energy_eV": {"reaction": "6 CH4(g) → CHCHCCHCCH* + 10 H2(g)", "rev-vdW-DF2": 4.99, "r²SCAN+rVV10": 5.48, "optB88-vdW": 5.18, "RPBE": 7.32, "range": "2.33 eV, 41% of their mean size (0.49 eV without RPBE)", "signs": "agree"}, "in_rev-vdW-DF2": {"bonded": "C to 2 Rh (×4); C to 1 Rh (×2)", "bonds_to_the_slab_Å": {"C1–Rh(s)": [2.12, 2.12], "C3–Rh(s)": [1.98, 2.07], "C4–Rh(s)": [2.29], "C6–Rh(s)": [2.03, 2.1], "C7–Rh(s)": [2.27], "C9–Rh(s)": [2.06, 2.09]}, "own_bonds_Å": {"C1–C3": 1.43, "C3–C4": 1.44, "C4–C6": 1.47, "C6–C7": 1.44, "C7–C9": 1.45}, "bader_charge_e": -0.77, "bader_charges_e": {"C1": -0.21, "C3": -0.23, "C4": -0.04, "C6": -0.19, "C7": -0.07, "C9": -0.23}, "work_function_eV": {"clean": 5.37, "with_it": 4.8}, "d_band_centre_of_the_bonded_atoms_when_clean_eV": -1.69, "largest_move_of_a_slab_atom_Å": 0.18, "wavenumbers_cm-1": "160 260 294 305 340 387 409 439 449 481 498 540 599 671 679 802 853 943 974 1031 1088 1142 1154 1230 1338 1352 2921 2934 2952 2975", "poses_and_their_eV_above_it_on_the_structures_mesh": [["C to 2 Rh (×4); C to 1 Rh (×2)", 0.0], ["C to 2 Rh (×4); C to 1 Rh (×2)", 0.25], ["C to 2 Rh (×5); C to 1 Rh", 0.38]], "structure_Å": "C1 0.00 0.00 1.50; H2 -0.03 -0.49 2.49; C3 0.10 1.42 1.39; C4 -0.45 2.63 1.94; H5 -1.12 2.59 2.82; C6 0.01 3.95 1.49; C7 -0.51 5.19 2.01; H8 -1.18 5.15 2.88; C9 -0.07 6.51 1.59; H10 -0.15 7.29 2.38; Rh(s) 1.31 -0.92 0.11; Rh(s) -1.32 -0.89 0.10; Rh(s) 1.45 1.72 -0.03; Rh(s) -1.46 1.79 0.07; Rh(s) 1.38 4.36 0.05; Rh(s) -1.45 4.46 0.07; Rh(s) 1.29 7.04 0.14; Rh(s) -1.37 7.13 0.07"}, "run_times": ["a search for a fragment's poses with the learned potential PET-MAD (90 atoms): 944 s on 16 vCPUs (Intel Xeon).", "relaxations with a learned potential, and not DFT (90 atoms): 15 s on one shared H100.", "rev-vdW-DF2 relaxation of a slab, 4 runs (80 to 90 atoms): 67 to 316 s each on 16 vCPUs (AMD EPYC, Intel Xeon).", "rev-vdW-DF2 single point on a slab, with a search for lower electronic states, 3 runs (80 to 90 atoms): 26 to 1,039 s each on 16 vCPUs (AMD EPYC, Intel Xeon).", "r²SCAN+rVV10 single point on a slab, with a search for lower electronic states, 2 runs (80 to 90 atoms): 220 to 309 s each on 16 vCPUs (Intel Xeon).", "optB88-vdW single point on a slab, with a search for lower electronic states, 2 runs (80 to 90 atoms): 76 to 98 s each on 16 vCPUs (Intel Xeon).", "RPBE single point on a slab, with a search for lower electronic states, 2 runs (80 to 90 atoms): 41 to 42 s each on 16 vCPUs (AMD EPYC, Intel Xeon).", "rev-vdW-DF2 force constants of an adsorbate by finite differences in the DFT code, 2 runs (90 atoms): 561 to 1,753 s each on 16 vCPUs (AMD EPYC, Intel Xeon)."]}